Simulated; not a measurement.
{"material": "amorphous SiO₂/largely crystalline HfO₂ with an oxide layer of 75% Ca and 25% Sn", "family": "dipole layers between amorphous silica and largely crystalline hafnia", "design": {"dopant": "Sn", "codopant": "Ca", "share": 75}, "added_cations_1e14_per_cm2": {"Ca": 5.44, "Sn": 1.81}, "method": "Learned potentials made this structure. NEP89 quenched the two films, and PET-MAD relaxed them, and then, with every mass set to 25 u, melted the middle of the stack at 5000 K, held it at 3200 K for 4.5 ps, cooled it to 1400 K in 9 ps and then to 100 K, and relaxed it. r²SCAN at 500 eV (PAW, Γ point, dipole correction) then relaxed it for up to 12 steps, towards 0.12 eV/Å. Atoms tagged 0 stayed where the potentials put them, and those tagged 2 moved as one body. The undoped stacks' and crystalline oxides' values were calculated beforehand in the DFT code, with the same PAW files. A threshold shift is the vacuum step of a blank, which is the same stack with a layer of HfO₂, less this stack's.", "check_against_measurements": "This method missed its check: for six elements, differences between mean shifts were 0.32 V off, where 0.25 was allowed and predicting no change gives 0.44. That supports a large change's direction, and not its size. The other quantities are unchecked. No measured shift was compared for Ca. No measured shift was compared for Sn.", "limits": "There is no silicon channel, gate metal or fixed charge, and the layer was put at the interface by hand. The potentials have no explicit long-range electrostatics. PET-MAD's energies favour large dipoles more than r²SCAN's do, so it probably exaggerates differences between layers. The slab's free faces can set its gap. The melt's height is fixed by an assumed volume for each oxide, which the added thickness mostly repeats.", "note": "This is one small glass. Its step scatters from glass to glass by 0.6 to 1.2 V, depending on the layer, so only the mean of many is a prediction. A state's shares are as the DFT code divides it among the atoms, and another division would give other shares.", "zero_of_the_shifts": "The blank only adds HfO₂ to HfO₂, which should shift nothing, yet its vacuum step lies 0.26 ± 0.05 V from that of the stack with no layer, for an unknown cause. So the zero of these shifts is unsure by about that much, and those from the blank were mostly more negative than the measured ones.", "threshold_shift_of_all_cells_V": {"mean": -0.666, "standard_error": 0.08, "cells": 123, "mean_from_the_stack_with_no_layer": -0.394}, "r2SCAN": {"vacuum_step_hafnia_less_silica_eV": -1.227, "slab_gap_eV": 2.997, "highest_filled_state_shares": {"O": 0.94, "Si": 0.05, "Hf": 0.0, "Sn": 0.0, "Ca": 0.02}, "lowest_empty_state_shares": {"O": 0.57, "Si": 0.04, "Hf": 0.08, "Sn": 0.27, "Ca": 0.04}, "threshold_shift_V": -0.564, "largest_force_left_eV_per_angstrom": 1.115, "dopants": {"Ca": {"effective_coordination_number": 4.96, "oxygen_bond_angstrom": 2.325, "share_of_its_oxygens_on_Si": 0.68, "share_of_its_oxygens_on_Hf": 0.36}, "Sn": {"effective_coordination_number": 4.33, "oxygen_bond_angstrom": 1.997, "share_of_its_oxygens_on_Si": 0.33, "share_of_its_oxygens_on_Hf": 0.56}}, "Si_O_Si_bridges": 42, "oxygens_on_one_Si": 12, "O_O_bonds": 0}, "structure_from_the_learned_potentials": {"cell_angstrom": [10.5, 10.5, 29.0], "elements": "O O Si O Si O Si O O O O Si O Si O O Si O O O O O O Si O O O O Si O O O Si Si Si O O Si O O Si O Si O O Si Si O O Si O Si Si O Si Si O O O O O O O O O O O Si O O Si Si Hf O O Hf O Hf Hf O O O O O O Hf O Hf O O O O O Hf Hf O Hf Hf O O Hf Hf O O Hf Hf Hf O O Hf O Hf O O O O O O Hf Hf O O O Hf O Hf O O O O O O O O O O O O Hf O O O Hf Hf Sn Ca O Ca O O O O O Ca Ca Ca Sn O O O O Ca", "tags": "111000110001001010101111110011110111101001001100010100001011100110110101222222112212222211212222122111211211212111222212121211211121111121121121111111111111111111", "positions_angstrom": [[7.278, 3.098, 10.797], [3.222, 5.908, 9.922], [8.516, 6.325, 10.866], [10.055, 2.446, 9.182], [4.059, 4.326, 6.232], [10.076, 6.903, 8.023], [2.54, 5.956, 15.211], [9.802, 1.003, 12.827], [9.13, 8.247, 6.145], [6.52, 6.773, 7.986], [8.006, 0.011, 6.077], [9.439, 8.32, 13.005], [5.602, 4.932, 6.166], [1.937, 6.441, 5.924], [1.188, 7.532, 9.949], [5.473, 0.71, 6.814], [4.749, 6.248, 10.371], [7.048, 4.171, 8.218], [4.633, 6.25, 12.004], [9.766, 10.467, 7.93], [9.218, 0.305, 10.387], [5.409, 7.684, 9.938], [8.42, 3.863, 13.283], [3.805, 1.898, 9.487], [5.329, 2.376, 9.181], [7.16, 5.924, 11.666], [3.003, 5.303, 5.386], [2.064, 6.485, 7.549], [8.39, 0.549, 13.544], [7.208, 1.514, 12.937], [1.049, 4.555, 8.989], [2.944, 9.24, 12.257], [3.913, 1.186, 6.658], [5.968, 5.609, 12.717], [6.342, 3.582, 9.553], [0.072, 9.159, 12.174], [0.348, 3.119, 14.945], [9.46, 9.825, 6.44], [5.493, 4.883, 9.985], [7.665, 1.368, 8.271], [1.809, 9.397, 6.181], [8.086, 7.613, 9.929], [6.841, 5.403, 7.163], [6.835, 9.361, 8.19], [6.132, 6.186, 14.18], [10.403, 3.903, 9.99], [6.793, 7.977, 9.045], [0.389, 10.054, 5.656], [3.007, 0.001, 5.948], [2.79, 0.273, 11.809], [3.948, 2.685, 5.939], [2.659, 4.602, 9.077], [1.074, 7.456, 8.384], [0.328, 6.162, 5.619], [9.141, 1.09, 8.946], [9.542, 6.713, 6.497], [2.834, 1.138, 13.177], [3.537, 4.511, 7.712], [3.016, 3.242, 9.934], [3.836, 0.808, 10.665], [9.192, 5.083, 10.078], [3.166, 1.264, 8.104], [1.465, 8.93, 7.744], [0.439, 3.707, 11.452], [7.904, 6.019, 16.123], [2.218, 7.992, 5.419], [1.174, 5.687, 16.161], [7.305, 3.102, 12.457], [8.254, 5.712, 6.383], [1.324, 0.626, 11.082], [6.946, 0.243, 7.32], [10.363, 0.161, 11.538], [9.783, 8.88, 23.177], [2.78, 2.382, 21.608], [8.028, 4.786, 23.604], [8.032, 0.972, 22.089], [9.778, 2.385, 21.605], [4.53, 0.972, 22.092], [4.376, 5.321, 18.087], [8.144, 1.196, 19.954], [2.78, 7.63, 21.592], [1.031, 10.024, 23.609], [7.989, 9.01, 19.808], [8.034, 10.029, 23.61], [9.782, 5.103, 21.789], [6.282, 8.881, 23.181], [6.28, 10.357, 21.8], [1.033, 6.218, 22.072], [9.761, 1.333, 17.805], [5.769, 6.874, 17.663], [4.528, 10.028, 23.614], [1.085, 10.176, 16.137], [9.786, 7.631, 21.589], [2.782, 3.636, 23.19], [6.281, 3.639, 23.185], [8.029, 2.343, 23.561], [2.771, 2.686, 19.477], [9.78, 3.637, 23.187], [9.783, 10.357, 21.793], [8.028, 3.437, 16.374], [4.598, 0.018, 18.462], [8.24, 5.032, 17.836], [4.533, 2.341, 23.565], [4.511, 3.792, 19.655], [6.25, 7.81, 19.414], [1.032, 0.971, 22.087], [9.859, 2.642, 19.488], [1.028, 8.986, 19.487], [1.031, 7.582, 23.548], [9.728, 7.864, 19.456], [1.032, 4.78, 23.605], [1.094, 5.259, 18.25], [2.716, 4.044, 17.961], [4.592, 9.049, 19.861], [6.281, 5.104, 21.784], [8.034, 7.588, 23.543], [6.277, 2.383, 21.605], [2.783, 5.101, 21.791], [2.807, 7.952, 19.498], [8.032, 6.221, 22.07], [1.03, 3.786, 19.821], [4.533, 4.785, 23.606], [7.93, 6.463, 19.738], [2.781, 8.879, 23.18], [0.989, 1.238, 19.883], [8.011, 10.44, 18.381], [1.027, 2.338, 23.562], [4.558, 6.479, 19.92], [9.878, 7.678, 14.384], [6.268, 1.353, 18.032], [6.283, 7.634, 21.591], [1.01, 6.501, 19.98], [10.017, 3.953, 17.833], [2.889, 1.297, 17.997], [9.615, 9.257, 17.886], [8.088, 3.709, 19.544], [4.535, 7.587, 23.543], [6.181, 4.294, 17.865], [6.268, 2.8, 19.419], [2.781, 10.355, 21.796], [9.875, 6.524, 17.967], [4.533, 1.276, 20.016], [4.532, 6.22, 22.07], [1.213, 10.497, 18.045], [6.64, 7.604, 15.731], [2.034, 7.196, 11.93], [9.4, 6.947, 12.076], [2.598, 9.76, 14.532], [6.304, 9.384, 17.963], [2.536, 7.588, 15.033], [2.1, 5.32, 13.757], [2.994, 9.331, 17.935], [8.214, 9.433, 13.17], [1.658, 3.087, 13.139], [6.193, 4.261, 15.411], [9.867, 5.211, 14.392], [9.529, 2.256, 15.999], [8.525, 0.722, 15.153], [2.713, 6.624, 18.064], [3.929, 5.332, 15.935], [5.889, 3.945, 12.887], [0.436, 7.943, 16.241]]}, "structure_after_r2SCAN": {"cell_angstrom": [10.5, 10.5, 29.0], "elements": "O O Si O Si O Si O O O O Si O Si O O Si O O O O O O Si O O O O Si O O O Si Si Si O O Si O O Si O Si O O Si Si O O Si O Si Si O Si Si O O O O O O O O O O O Si O O Si Si Hf O O Hf O Hf Hf O O O O O O Hf O Hf O O O O O Hf Hf O Hf Hf O O Hf Hf O O Hf Hf Hf O O Hf O Hf O O O O O O Hf Hf O O O Hf O Hf O O O O O O O O O O O O Hf O O O Hf Hf Sn Ca O Ca O O O O O Ca Ca Ca Sn O O O O Ca", "tags": "111000110001001010101111110011110111101001001100010100001011100110110101222222112212222211212222122111211211212111222212121211211121111121121121111111111111111111", "positions_angstrom": [[7.254, 3.118, 10.759], [3.201, 5.931, 9.892], [8.554, 6.375, 10.808], [10.055, 2.446, 9.182], [4.059, 4.326, 6.232], [10.076, 6.903, 8.023], [2.67, 5.724, 14.689], [9.457, 1.093, 12.72], [9.13, 8.247, 6.145], [6.52, 6.773, 7.986], [8.006, 0.011, 6.077], [9.091, 8.405, 12.927], [5.602, 4.932, 6.166], [1.937, 6.441, 5.924], [1.119, 7.519, 9.956], [5.473, 0.71, 6.814], [4.726, 6.286, 10.31], [7.048, 4.171, 8.218], [4.646, 6.361, 11.945], [9.766, 10.467, 7.93], [9.27, 0.27, 10.36], [5.412, 7.716, 9.917], [8.263, 3.689, 13.372], [3.778, 1.909, 9.465], [5.298, 2.392, 9.18], [7.197, 5.946, 11.582], [3.003, 5.303, 5.386], [2.064, 6.485, 7.549], [8.064, 0.533, 13.366], [6.86, 1.551, 12.907], [1.041, 4.534, 8.988], [3.045, 9.145, 12.127], [3.913, 1.186, 6.658], [5.992, 5.778, 12.637], [6.301, 3.605, 9.52], [-0.108, 9.232, 12.383], [0.592, 2.895, 14.395], [9.46, 9.825, 6.44], [5.462, 4.907, 9.965], [7.665, 1.368, 8.271], [1.809, 9.397, 6.181], [8.112, 7.678, 9.925], [6.841, 5.403, 7.163], [6.835, 9.361, 8.19], [6.222, 6.542, 14.008], [10.378, 3.909, 9.973], [6.793, 7.977, 9.045], [0.389, 10.054, 5.656], [3.007, 0.001, 5.948], [2.856, 0.176, 11.812], [3.948, 2.685, 5.939], [2.644, 4.616, 9.062], [1.074, 7.456, 8.384], [0.328, 6.162, 5.619], [9.141, 1.09, 8.946], [9.542, 6.713, 6.497], [3.112, 0.986, 13.154], [3.537, 4.511, 7.712], [2.994, 3.255, 9.964], [3.763, 0.806, 10.61], [9.196, 5.121, 10.043], [3.166, 1.264, 8.104], [1.465, 8.93, 7.744], [0.316, 3.757, 11.488], [8.142, 5.556, 15.616], [2.218, 7.992, 5.419], [1.29, 5.457, 15.597], [7.157, 3.11, 12.386], [8.254, 5.712, 6.383], [1.303, 0.644, 11.35], [6.946, 0.243, 7.32], [10.29, 0.202, 11.621], [9.982, 8.636, 22.528], [2.979, 2.139, 20.959], [8.228, 4.543, 22.955], [8.231, 0.729, 21.44], [9.977, 2.141, 20.956], [4.73, 0.729, 21.443], [4.534, 5.051, 17.521], [8.347, 0.936, 19.205], [2.979, 7.387, 20.943], [1.231, 9.781, 22.96], [8.064, 8.802, 18.889], [8.234, 9.785, 22.961], [9.981, 4.86, 21.14], [6.481, 8.638, 22.532], [6.479, 10.114, 21.15], [1.232, 5.974, 21.423], [10.045, 1.11, 17.148], [6.037, 6.606, 17.068], [4.727, 9.784, 22.965], [1.216, 9.905, 15.488], [9.986, 7.387, 20.94], [2.981, 3.392, 22.541], [6.48, 3.396, 22.536], [8.228, 2.099, 22.912], [2.946, 2.447, 18.865], [9.979, 3.393, 22.538], [9.982, 10.114, 21.144], [8.113, 2.964, 16.231], [4.738, -0.114, 17.704], [8.455, 4.776, 17.458], [4.732, 2.097, 22.916], [4.689, 3.514, 19.062], [6.498, 7.514, 18.818], [1.231, 0.728, 21.438], [10.063, 2.374, 18.885], [1.279, 8.768, 18.841], [1.23, 7.338, 22.898], [9.95, 7.7, 18.842], [1.231, 4.537, 22.956], [1.277, 5.041, 17.675], [2.891, 3.821, 17.364], [4.953, 8.836, 18.958], [6.481, 4.86, 21.135], [8.233, 7.345, 22.894], [6.476, 2.14, 20.956], [2.982, 4.857, 21.142], [3.051, 7.745, 18.835], [8.231, 5.978, 21.421], [1.226, 3.56, 19.233], [4.732, 4.541, 22.957], [8.153, 6.215, 19.186], [2.98, 8.636, 22.531], [1.202, 1.001, 19.233], [8.275, 10.29, 17.475], [1.226, 2.094, 22.913], [4.742, 6.256, 19.276], [9.016, 7.931, 14.495], [6.422, 0.98, 17.403], [6.482, 7.39, 20.942], [1.213, 6.309, 19.336], [10.21, 3.75, 17.288], [3.094, 1.076, 17.326], [9.91, 9.06, 17.259], [8.279, 3.46, 19.069], [4.734, 7.344, 22.894], [6.357, 4.078, 17.389], [6.475, 2.51, 18.82], [2.98, 10.112, 21.147], [10.03, 6.357, 17.392], [4.692, 1.004, 19.341], [4.731, 5.976, 21.421], [1.369, 10.267, 17.375], [7.225, 7.291, 15.515], [2.176, 7.152, 11.834], [9.376, 6.98, 12.112], [3.008, 9.491, 14.384], [6.818, 9.0, 16.474], [2.548, 7.343, 14.419], [2.236, 5.1, 13.232], [3.202, 9.098, 17.167], [7.814, 9.479, 12.823], [2.061, 2.933, 12.668], [6.536, 4.012, 15.077], [10.277, 4.788, 13.535], [9.684, 2.14, 15.386], [8.425, 0.558, 14.967], [2.913, 6.414, 17.435], [4.073, 5.129, 15.359], [5.84, 4.115, 12.777], [0.56, 7.702, 15.657]]}, "run_times": ["melt and quench of 2 cells with the learned potential PET-MAD, 64 runs (162 atoms): 1,901 to 6,134 s each on 4 vCPUs (AMD EPYC, Intel Xeon).", "r²SCAN relaxation, 128 runs (162 atoms): 123 to 1,045 s each on 16 vCPUs (AMD EPYC, Intel Xeon).", "HSE06 single point, 4 runs (162 atoms): 644 to 1,051 s each on 16 vCPUs (Intel Xeon)."]}